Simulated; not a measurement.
{"formula": "YCu2ScO4", "space_group": "P-3m1", "property": "electronic permittivity and Born charges", "method": {"name": "HSE06 perturbation theory, with the ions held, on the structure from r²SCAN", "program": "dft", "known_error": "In our tests of HSE06 on 19 crystals without moments, the electronic permittivity was typically 2% from the measured one, and at worst 35% too low."}, "notes": ["The indices and the reflectance, at normal incidence, hold well below the gap and above the vibrations, and the polarisability is by Clausius and Mossotti's relation. A single permittivity is a mean over directions, and the single index and the reflectance follow from the mean electronic permittivity. The principal indices are listed lowest first, and the birefringence is their spread.", "Tensors have x along a and y in the plane of a and b, and a Born tensor is that of the atom at its site's listed position, with a row for each direction of the field. An element's sites are numbered in the structure's order.", "The structure's stability wasn't tested in HSE06.", "The remaining notes are on the crystal's structure and ground state.", "r²SCAN binds monovalent Cu in oxides too weakly against divalent Cu and the metal, by about 0.1 eV for each Cu atom in our test against measurement. So it makes Cu₂O unstable against CuO and Cu, though the real one is stable.", "r²SCAN puts Cu's and Ag's filled d levels too high, so such a compound's gap is typically 0.8 to 1.5 eV too narrow, and can close."], "structure": {"cell": {"a": 3.381, "c": 11.348}, "sites": [["Y", "1a", 0, 0, 0], ["Cu", "2d", "1/3", "2/3", 0.2569], ["Sc", "1b", 0, 0, 0.5], ["O", "2d", "1/3", "2/3", 0.0969], ["O", "2d", "1/3", "2/3", 0.4165]], "relaxed_in": "r²SCAN", "starting_structure": "a calculated one from the Open Quantum Materials Database"}, "values": {"electronic_permittivity": 4.38, "refractive_index": 2.09, "principal_refractive_indices": [1.987, 2.142, 2.142], "birefringence": 0.155, "reflectance_below_the_gap": 0.125, "electronic_polarisability_Å3_per_formula_unit": 14.2, "electronic_permittivity_tensor": [[4.59, 0, 0], [0, 4.59, 0], [0, 0, 3.95]], "born_charges_e": [{"site": "Y", "mean": 3.82, "tensor": [[4.07, 0, 0], [0, 4.07, 0], [0, 0, 3.31]]}, {"site": "Cu", "mean": 0.56, "tensor": [[0.18, 0, 0], [0, 0.18, 0], [0, 0, 1.32]]}, {"site": "Sc", "mean": 3.87, "tensor": [[4.31, 0, 0], [0, 4.31, 0], [0, 0, 2.97]]}, {"site": "O1", "mean": -2.22, "tensor": [[-2.14, 0, 0], [0, -2.14, 0], [0, 0, -2.37]]}, {"site": "O2", "mean": -2.19, "tensor": [[-2.23, 0, 0], [0, -2.23, 0], [0, 0, -2.1]]}]}, "ground_state": {"method": "r²SCAN", "program": "dft", "energy_above_hull_meV_per_atom": 59, "magnetic_order": "none"}, "run_times": {"this_property": ["HSE06 single point (8 atoms, 54 k-points): 8 s on 16 vCPUs (AMD EPYC).", "HSE06 DFPT permittivity and Born charges with their ground state (8 atoms, 54 k-points, further k-points of its own for the field's response): 39 s on 16 vCPUs (AMD EPYC).", "Together these used 13 vCPU-minutes."]}}